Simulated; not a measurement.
{"formula": "Sc6SiSe2S3", "space_group": "C2/m", "property": "plasma frequency and Fermi velocity", "method": {"name": "r²SCAN", "program": "The DFT code and BoltzTraP2 26.3.1", "known_error": "In our tests on 28 metals, its plasma frequencies missed the measured ones by 13% in the median and were mostly too high, most of all in the magnets Fe and FeSn, at 1.7 and 2.6 times the measured."}, "notes": ["BoltzTraP2 interpolated the bands from 654 irreducible k-points. The sums over the Fermi surface are at 300 K, without spin–orbit coupling. The plasma frequency is Drude's, unscreened. All electrons are taken to have one mean free path λ, which isn't calculated. Correlations that make electrons heavier are left out."], "structure": {"cell": {"a": 6.551, "b": 11.356, "c": 6.531, "beta": 109.51}, "sites": [["Sc", "4i", 0.2315, 0, 0.7421], ["Sc", "8j", 0.2449, 0.1583, 0.2595], ["Si", "2a", 0, 0, 0], ["Se", "4g", 0, 0.3334, 0], ["S", "2d", 0, 0.5, 0.5], ["S", "4h", 0, 0.1707, 0.5]], "relaxed_in": "r²SCAN", "starting_structure": "a calculated one from the Alexandria database"}, "values": {"plasma_frequency_eV": 3.8, "rms_fermi_velocity_1e5_m_per_s": 4.9, "resistivity_times_mean_free_path_1e-16_ohm_m2": 17.9, "lowest_plasma_frequency_eV": 3.5, "highest_plasma_frequency_eV": 4.19, "resistivity_times_mean_free_path_along_best_axis_1e-16_ohm_m2": 15.3, "resistivity_times_mean_free_path_along_worst_axis_1e-16_ohm_m2": 20.8}, "ground_state": {"method": "r²SCAN", "program": "dft", "energy_above_hull_meV_per_atom": 21, "magnetic_order": "none"}, "notes_on_the_results": {"notes": ["The plasma frequency is 4.19 eV at 20° from the normal to the ab plane, 3.69 along b and 3.50 at 20° from a, with a root mean square of 3.80. On their own k-mesh, these sums have 0.44 states per eV and atom at the Fermi level.", "The resistivity times λ is 15.3 × 10⁻¹⁶ Ω m² at 20° from the normal to the ab plane, 18.4 along b and 20.8 at 20° from a, with a harmonic mean of 17.9."]}, "run_times": {"this_property": ["r²SCAN single point with band energies, 5 runs (12 atoms, 6×6×6 k-mesh): from 11 s (bands at 94 k-points) to 25 s (bands at 654 k-points) on 16 vCPUs (AMD EPYC), summing to 84 s.", "BoltzTraP2, band interpolation and Boltzmann transport, 3 runs (12 atoms, 6 bands): from 4 s (94 irreducible k-points) to 6 s (654 irreducible k-points) on 4 vCPUs (AMD EPYC), summing to 15 s.", "Together these used 23 vCPU-minutes."]}}